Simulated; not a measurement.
{"formula": "Ti5Co", "space_group": "P6_3/mmc", "property": "plasma frequency and Fermi velocity", "method": {"name": "r²SCAN", "program": "The DFT code and BoltzTraP2 26.3.1", "known_error": "In our tests on 28 metals, its plasma frequencies missed the measured ones by 13% in the median and were mostly too high, most of all in the magnets Fe and FeSn, at 1.7 and 2.6 times the measured."}, "notes": ["BoltzTraP2 interpolated the bands from 610 irreducible k-points. The sums over the Fermi surface are at 300 K, without spin–orbit coupling. The plasma frequency is Drude's, unscreened. All electrons are taken to have one mean free path λ, which isn't calculated. Correlations that make electrons heavier are left out.", "These are the figures of the magnetic order that is given, and can change much with that order.", "The remaining notes are on the crystal's structure and ground state.", "r²SCAN puts the magnetic metals Cr, Fe and Co too low in energy beside many of their compounds, so one that has been made can seem unstable, most of all where that element is among its competing phases."], "caution": "The crystal's structure or ground state is in some doubt; see the notes after the results.", "values": {"plasma_frequency_eV": 2.45, "rms_fermi_velocity_1e5_m_per_s": 1.82, "resistivity_times_mean_free_path_1e-16_ohm_m2": 16.4, "lowest_plasma_frequency_eV": 2.33, "highest_plasma_frequency_eV": 2.5, "resistivity_times_mean_free_path_along_best_axis_1e-16_ohm_m2": 15.8, "resistivity_times_mean_free_path_along_worst_axis_1e-16_ohm_m2": 17.6, "spin_polarisation_of_current_percent": 16}, "structure": {"cell": {"a": 5.502, "c": 7.293}, "sites": [["Ti", "4f", "1/3", "2/3", 0.0706], ["Ti", "6h", 0.8313, 0.6626, 0.25], ["Co", "2a", 0, 0, 0]], "relaxed_in": "r²SCAN", "starting_structure": "a calculated one from the Open Quantum Materials Database"}, "ground_state": {"method": "r²SCAN", "program": "dft", "energy_above_hull_meV_per_atom": 100, "magnetic_order": "ferromagnetic"}, "notes_on_the_results": {"notes": ["The plasma frequency is 2.50 eV in the ab plane and 2.33 along c, with a root mean square of 2.45.", "The resistivity times λ is 15.8 × 10⁻¹⁶ Ω m² in the ab plane and 17.6 along c, with a harmonic mean of 16.4.", "The mean plasma frequency is 1.86 eV for the majority spin and 1.59 eV for the minority spin, which add in squares. In these sums the two spins have 0.52 and 0.59 states per eV and atom, with root-mean-square velocities of 2.02 and 1.62 × 10⁵ m/s. With one relaxation time, the current's spin polarisation is 16%, in favour of the majority spin.", "The remaining notes are on the crystal's structure and ground state.", "Another structure of this formula, one from OQMD in space group Cmcm, lies 7 meV per atom below the crystal.", "DFT often gives a metal weak moments that the real one lacks, so this one's may not be real."]}, "run_times": {"this_property": ["r²SCAN single point with band energies, 7 runs (12 atoms, 567 k-points, spin-polarised): from 13 s (bands at 95 k-points) to 88 s (bands at 610 k-points) on 16 vCPUs, summing to 5.0 min.", "BoltzTraP2, band interpolation and Boltzmann transport, 4 runs (12 atoms): from 5 s (21 bands, 48 irreducible k-points) to 10 s (23 bands, 610 irreducible k-points) on 4 vCPUs (Intel Xeon), summing to 26 s.", "Together these used 82 vCPU-minutes."]}}